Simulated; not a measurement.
{"formula": "AlCrSbO6", "space_group": "P4_2nm", "property": "lattice thermal conductivity", "of": {"temperature_K": 600}, "method": {"name": "the phonons' Boltzmann equation with three-phonon, four-phonon and isotope scattering but none by spins, and wave-like tunnelling between branches, on forces from r²SCAN+U", "program": "The DFT code, phono3py 4.13 and FourPhonon 1.3, with our own scripts for the force constants", "known_error": "In our test of r²SCAN near 300 K on 44 crystals that are bonded in three dimensions, it lay typically 13% above single crystals' measured values and 50% above polycrystals', and one in ten was off by a factor of 2. None of those was a metal or a magnet, or held hydrogen."}, "notes": ["The crystal is taken as perfectly ordered, and any mixing of its elements on one kind of site, as in a solid solution, would usually lower the conductivity, and greatly if their masses differ widely.", "The conductivity is a mean over directions, for the perfect lattice as it is at 0 K, whether or not that survives to this temperature.", "The force constants were fitted to the forces in 40 randomly displaced supercells, with Born charges found by perturbation theory with PBEsol+U, on the crystal as relaxed in that, with a U of 2.8 eV on Cr.", "The forces are those of the antiferromagnetic state that was calculated, at 0 K. Heat that the spins carry is left out, and so is their scattering of phonons. That scattering would lower the lattice's part, above all where the spins are disordered. In our test at 300 K, MnF₂, MnO and MnTe, and NiO and Fe₂O₃ with a U, came out at 0.7 to 1.4 times their measured conductivities, but Cr₂O₃ at 3.4 times.", "The strongest bonds set the cubic forces' share, which says little of a loosely held atom.", "The carriers' medians are weighted by the heat that each mode carries, and that of the free path needn't be the product of the other two. These medians follow whichever modes still carry the heat, so more scattering can raise them.", "Branches are counted from the lowest at each wavevector.", "The phonons' mesh has 405 wavevectors, and a listed mode's share of the heat is that of all its equivalent wavevectors together. The modes nearest Γ also stand for the longer waves that the mesh misses, so their shares, and those of the lowest frequencies, depend on the mesh.", "Tunnelling between branches is in the conductivity, and is left out of the shares of the heat and of the medians.", "The heat capacity and the diffusivity too are the vibrations' alone.", "Wavevectors q are in the reciprocal axes of the conventional cell.", "The values leave out spin–orbit coupling.", "The remaining notes are on the crystal's structure and ground state.", "r²SCAN+U can choose the wrong magnetic order, or give one to a crystal that really has none."], "structure": {"cell": {"a": 4.482, "c": 8.913}, "sites": [["Al", "2a", 0, 0, 0], ["Cr", "2a", 0, 0, 0.3313], ["Sb", "2a", 0, 0, 0.6642], ["O", "4c", 0.1893, 0.1893, 0.1632], ["O", "4c", 0.1998, 0.1998, 0.8365], ["O", "4c", 0.2001, 0.2001, 0.494]], "relaxed_in": "r²SCAN+U (U = 1 eV on Cr)", "starting_structure": "a calculated one from the Alexandria database"}, "values": {"conductivity_W_per_m_K": 8.2, "conductivity_by_axis_W_per_m_K": {"a": 8.1, "b": 8.1, "c": 8.4}, "isotopically_pure_conductivity_W_per_m_K": 8.2, "conductivity_in_100_nm_grains_W_per_m_K": 6.1, "conductivity_by_axis_within_one_100_nm_grain_W_per_m_K": {"a": 6.2, "b": 6.2, "c": 6.0}, "frequency_below_which_heat_is_carried_in_100_nm_grains_cm-1": {"50%": 122, "90%": 355}, "percent_of_heat_by_the_lowest_three_branches_in_100_nm_grains": 60, "lattice_thermal_diffusivity_mm2_per_s": 2.2, "isochoric_heat_capacity_MJ_per_m3_K": 3.75, "heat_carriers": {"median_free_path_nm": 20, "median_speed_km_per_s": 4.2, "median_lifetime_ps": 4.2, "percent_of_heat_capacity_that_carries_half_the_heat": 0.85}, "frequency_below_which_heat_is_carried_cm-1": {"50%": 100, "90%": 315}, "percent_of_heat_by_frequency_cm-1": {"0 to 50": 8, "50 to 100": 42, "100 to 150": 24, "150 to 200": 10, "200 to 250": 3, "250 to 300": 3, "300 to 350": 3, "350 to 400": 3, "over 400": 5}, "percent_of_heat_by_branch": {"1": 31, "2": 18, "3": 22, "4": 3, "5": 7, "6": 2, "7 to 54": 17}, "modes_that_carry_the_most_heat": [{"branch": 3, "at": "q = (0, 0, 1/5)", "equivalent_wavevectors": 2, "frequency_cm-1": 69, "speed_km_per_s": 9.1, "lifetime_ps": 28, "percent_of_heat": 6.0}, {"branch": 3, "at": "q = (1/9, 0, 0)", "equivalent_wavevectors": 4, "frequency_cm-1": 63, "speed_km_per_s": 7.4, "lifetime_ps": 15, "percent_of_heat": 4.9}, {"branch": 1, "at": "q = (1/9, 0, 1/5)", "equivalent_wavevectors": 8, "frequency_cm-1": 51, "speed_km_per_s": 4.5, "lifetime_ps": 21, "percent_of_heat": 4.2}, {"branch": 3, "at": "q = (1/9, 0, 1/5)", "equivalent_wavevectors": 8, "frequency_cm-1": 90, "speed_km_per_s": 7.7, "lifetime_ps": 6.7, "percent_of_heat": 3.9}, {"branch": 1, "at": "q = (1/9, 0, 0)", "equivalent_wavevectors": 4, "frequency_cm-1": 37, "speed_km_per_s": 4.4, "lifetime_ps": 25, "percent_of_heat": 2.9}, {"branch": 1, "at": "q = (1/9, 1/9, 0)", "equivalent_wavevectors": 4, "frequency_cm-1": 39, "speed_km_per_s": 3.2, "lifetime_ps": 52, "percent_of_heat": 2.7}, {"branch": 1, "at": "q = (2/9, 1/9, 1/5)", "equivalent_wavevectors": 16, "frequency_cm-1": 80, "speed_km_per_s": 4.8, "lifetime_ps": 7.4, "percent_of_heat": 2.4}, {"branch": 2, "at": "q = (1/9, 0, 0)", "equivalent_wavevectors": 4, "frequency_cm-1": 53, "speed_km_per_s": 6.2, "lifetime_ps": 9.5, "percent_of_heat": 2.2}], "heat_capacity_weighted_anharmonic_linewidth_percent_of_frequency": 2.2, "cubic_forces_at_classical_thermal_displacements_percent_of_harmonic": 18, "four_phonon_percent_of_heat_carrying_phonons_scattering": 4, "tunnelling_percent_of_conductivity": 10}, "ground_state": {"method": "r²SCAN+U", "program": "dft", "energy_above_hull_meV_per_atom": 21, "magnetic_order": "antiferromagnetic"}, "notes_on_the_results": {"notes": ["The conductivity would be 4% higher without four-phonon scattering, and unchanged in the relaxation-time approximation.", "Our own correction for the longest sound waves, which phono3py's mesh samples poorly, gives 13% of the conductivity.", "The grains' walls are taken to scatter every phonon. The conductivity in grains includes 0.79 W/(m K) of tunnelling, which was calculated again with the walls' scattering added to the modes' widths. The values by axis within one grain include tunnelling.", "Tunnelling isn't calculated again for the mean values without four-phonon scattering and with one isotope of each element, but is held at 0.79 W/(m K).", "By the fitted force constants, the lowest optical mode at Γ is 131 cm⁻¹, moving the atoms mostly perpendicular to c, with 76% of its kinetic energy on Sb and 10% on Cr; and the lowest mode of the waves that double the cell, at Z, is 70 cm⁻¹, moving the atoms mostly perpendicular to c, with 50% of its kinetic energy on Sb, 26% on O and 16% on Cr. A mode can be low because its atoms are heavy, so these shares needn't show which atom is held most loosely.", "A separate calculation of its harmonic spectrum, by frozen waves, found no imaginary mode at its own wavevectors.", "The remaining notes are on the crystal's structure and ground state.", "In our tests on oxides of tetravalent or pentavalent Cr, so narrow a gap in r²SCAN with a U was typically a quarter of HSE06's. So it may be several times too narrow, though the only one that we could set against measurement was too wide."]}, "run_times": {"this_property": ["Drawing of randomly displaced supercells: 3 s on 4 vCPUs (AMD EPYC).", "r²SCAN+U single point, 44 runs (spin-polarised): from 43 s (108 atoms, 6 k-points) to 5.7 min (180 atoms, 12 k-points) on 16 vCPUs (AMD EPYC), summing to 88 min.", "PBEsol+U single point, 2 runs (36 atoms, 32 k-points, spin-polarised): 24 to 28 s each on 4 vCPUs (AMD EPYC).", "PBEsol+U single point, 2 runs (36 atoms, spin-polarised): 20 s (147 k-points) and 26 s (6×6×6 k-mesh) on 16 vCPUs (AMD EPYC).", "PBEsol+U search for the lowest filling of the orbitals (36 atoms, 9 k-points, spin-polarised, light settings): 77 s on 4 vCPUs (AMD EPYC).", "PBEsol+U relaxation (36 atoms, 75 k-points, spin-polarised, 6 steps): 21 s on 16 vCPUs (AMD EPYC).", "PBEsol+U single point with band energies, 2 runs (36 atoms, 147 k-points, spin-polarised): 24 s (bands at 14 k-points) and 32 s (bands at 39 k-points) on 16 vCPUs (AMD EPYC).", "PBEsol+U DFPT permittivity and Born charges with their ground state (36 atoms, 147 k-points, further k-points of its own for the field's response, spin-polarised): 1.7 min on 16 vCPUs (AMD EPYC).", "phono3py and FourPhonon, phonon Boltzmann transport with three-phonon scattering and randomly sampled four-phonon processes, after a fit of force constants to given forces (18 atoms, 405 three-phonon q-points): 3.8 min on 16 vCPUs (Intel Xeon).", "Together these used 26 vCPU-hours."]}}